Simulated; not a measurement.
{"material": "amorphous Si₆₂Ge₂₄B₁₄ oxide", "nominal_atomic_percent": {"B": 4.78, "Ge": 8.19, "O": 65.87, "Si": 21.16}, "how_its_cells_were_made": "The learned potential PET-MAD-S 1.6 cooled 6 melts of about 99 atoms (starting temperature 4400 to 4500 K) at 120 K/ps, with its pressure corrected to DFT's, to 45% of their starting temperature, and then to 300 K in a few ps. VASP, in r²SCAN+rVV10 without spin, then relaxed each glass's atoms and volume at 0 K. Springs kept the hot anions from pairing. So fast a quench leaves more disorder than a real glass has, and the composition may really crystallise or unmix.", "cell": "Number 4 of 6. One cell's values scatter about the glass's.", "atoms_in_the_cell": {"B": 4, "Ge": 9, "O": 66, "Si": 21}, "structure": {"method": "A learned potential's quench, last relaxed in r²SCAN+rVV10 by our DFT code.", "cubic_cell_side_angstrom": 11.343, "positions_angstrom": {"B": [[7.13, 9.67, 0.27], [9.1, 8.2, 0.34], [3.81, 8.17, 4.06], [1.36, 0.23, 5.27]], "Ge": [[7.9, 3.63, 0.06], [10.2, 0.46, 6.31], [1.66, 4.06, 8.95], [3.15, 1.79, 6.96], [7.0, 5.56, 1.91], [8.02, 10.25, 7.54], [5.22, 4.55, 3.99], [2.46, 8.27, 1.55], [5.1, 9.7, 2.16]], "O": [[6.75, 10.98, 11.19], [0.28, 9.26, 8.47], [9.53, 6.99, 3.94], [2.1, 3.62, 3.91], [7.51, 5.12, 10.65], [4.08, 4.63, 2.65], [0.39, 3.21, 9.76], [8.52, 9.41, 0.23], [2.36, 9.85, 9.95], [4.84, 8.98, 3.71], [9.07, 10.52, 6.14], [8.09, 6.55, 6.07], [0.06, 0.05, 5.07], [2.74, 9.03, 7.44], [4.75, 10.44, 6.21], [6.95, 3.85, 1.55], [2.67, 8.03, 3.27], [10.95, 2.62, 3.97], [9.61, 4.89, 9.32], [7.23, 2.12, 10.88], [1.78, 4.25, 1.38], [4.43, 4.94, 5.49], [4.17, 8.54, 0.96], [11.05, 0.42, 7.85], [8.32, 2.19, 3.72], [4.79, 1.73, 6.4], [2.3, 10.61, 5.33], [1.99, 5.99, 5.81], [9.29, 7.23, 8.42], [9.13, 10.37, 8.91], [6.83, 0.19, 7.34], [6.42, 0.55, 4.67], [3.96, 11.01, 2.06], [1.42, 9.57, 1.05], [0.85, 5.32, 8.08], [2.9, 4.91, 9.81], [9.53, 2.05, 6.05], [6.57, 1.16, 2.07], [9.17, 4.44, 4.83], [2.68, 3.15, 7.82], [0.07, 5.37, 11.13], [4.5, 6.92, 10.18], [0.02, 10.92, 10.43], [5.87, 6.61, 1.14], [3.18, 2.14, 2.1], [2.24, 0.58, 0.23], [6.72, 9.52, 1.75], [11.33, 5.94, 2.36], [10.72, 6.18, 6.05], [1.8, 1.61, 5.5], [4.79, 1.35, 0.16], [3.87, 6.27, 7.66], [8.9, 7.15, 10.87], [7.26, 8.73, 7.34], [9.96, 8.02, 1.45], [0.55, 3.82, 6.04], [3.95, 7.53, 5.25], [2.0, 6.79, 0.83], [2.08, 7.36, 9.27], [7.13, 6.31, 8.6], [5.76, 2.91, 4.04], [8.72, 5.75, 1.86], [6.48, 5.68, 3.6], [9.65, 3.35, 0.12], [6.34, 8.7, 10.81], [2.82, 0.25, 7.66]], "Si": [[3.56, 0.94, 1.1], [7.94, 7.24, 7.55], [9.89, 6.72, 2.39], [3.57, 6.19, 6.07], [9.45, 2.87, 4.63], [6.39, 1.07, 0.42], [3.36, 6.37, 9.2], [1.82, 8.86, 8.78], [10.74, 10.56, 8.95], [6.77, 1.73, 3.56], [5.34, 7.61, 11.34], [9.33, 6.03, 5.22], [2.81, 3.66, 2.45], [5.75, 0.38, 6.14], [0.94, 5.59, 1.1], [3.22, 10.33, 6.66], [8.5, 6.15, 9.61], [10.55, 4.19, 10.4], [1.47, 10.59, 11.1], [0.95, 2.96, 4.78], [0.67, 5.39, 6.49]]}}, "density": {"method": "The volume that VASP's r²SCAN+rVV10 gave after the learned potential's quench.", "known_error": "It was 4% from the measured density (root mean square) in 45 oxide glasses and dense films.", "g_per_cm3": 2.67}, "thermal_conductivity": {"method": "Calculated by the harmonic theory of Allen and Feldman, in r²SCAN+rVV10 without spin, by our plane-wave PAW DFT code. That relaxed the cell's atoms again at its volume, to 0.003 eV/Å, and found its force constants by perturbation theory, at 500 eV and Γ. They were interpolated to 4×4×4 wavevectors, with the long-ranged forces of the Born charges. A mode's diffusivity sums its couplings to the others by the heat flux, and we gave that sum's delta function a Gaussian's standard deviation of 1.5 meV, which is four spacings of the lower half of the modes. The modes have Bose–Einstein statistics, and the structure is frozen at every temperature. Anharmonicity, the long free paths of sound waves, any electrons' heat and a film's interfaces are left out.", "known_error": "It usually reads low, and it failed its check on films. For about 55 bulk oxide glasses at room temperature, it gave a median 0.8 of the measured value, and 0.65 to 1.1 for eight in ten. About a quarter of those were measured as diffusivities, which we multiplied by our own heat capacities. For 19 oxide and nitride films the median was 0.8 too, but that range was 0.5 to 1.6, and it predicted the changes between one laboratory's films no better than assuming none. In–Zn and In–Ga–Zn oxides read 0.45 to 0.75, and no oxide of Hf or Zr could be checked. Other temperatures are nearly unchecked, and the cold values can be much lower still, as Si₃N₄'s was at 100 K.", "at_300_k_w_per_m_k": 0.66, "along_x_y_and_z_at_300_k_w_per_m_k": [0.704, 0.665, 0.612], "by_temperature_w_per_m_k": {"100 K": 0.365, "150 K": 0.483, "200 K": 0.561, "250 K": 0.618, "300 K": 0.66, "400 K": 0.72, "500 K": 0.759, "600 K": 0.785}}, "dielectric_response": {"method": "Perturbation theory in r²SCAN+rVV10 by our DFT code, on a shifted 2×2×2 mesh, with the ions' part from the harmonic modes at Γ. One soft mode can dominate that part in a cell.", "known_error": "These weren't themselves checked against measurements. In 356 oxide cells both constants were a median 2% above those of a method in VASP, whose static constant erred by about 25% against measured oxides. That one was 1.6 to 1.8 times too high for five of nine films with much La or Zr, and only 0.4 to 0.6 of the four highest measured constants, those of Nb₂O₅, SrTa₂O₆, LaLuO₃ and a bismuth borate.", "electronic_dielectric_constant": 2.31, "static_dielectric_constant": 4.5, "mean_born_charges_e": {"B": 2.23, "Ge": 3.1, "O": -1.59, "Si": 3.24}}, "run_times": ["r²SCAN+rVV10 relaxation, perturbation theory with a field and Allen–Feldman sums in our DFT code (100 atoms): 594 s on 16 vCPUs (AMD EPYC)."]}